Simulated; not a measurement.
{"formula": "BaYF5", "space_group": "C2/c", "property": "quasiparticle band gap", "method": {"name": "G₀W₀ from r²SCAN, without phonons or spin–orbit coupling, but for the values that name the coupling", "program": "dft", "known_error": "In our tests on 11 crystals to which it gave over 7 eV, G₀W₀ from r²SCAN missed the measured band gap by 0.45 eV on average and by up to 0.9, and was too wide in all five oxides and too narrow in three of four fluorides."}, "notes": ["For the gap with spin–orbit coupling, each band edge is moved as the coupling moves it in r²SCAN.", "Excitons absorb light below this gap: in our calculations on halides by 0.1 eV in a network with a narrow gap, as in PbI₂, and by 0.5 to 2.3 eV where the gap is wide or the complexes are separate, as in NaCl, LiF and Cs₂TiBr₆.", "The DFT code gives the quasiparticle levels, and our own scripts extrapolate them in plane waves and k-points and interpolate them onto a denser mesh of k-points.", "Coordinates of k are in the reciprocal axes of the conventional cell."], "caution": "Some of these results are doubtful; see the notes after them.", "values": {"band_gap_eV": 11.58, "gap_type": "direct, or nearly so", "valence_top_at": "Γ", "conduction_bottom_at": "Γ", "least_direct_gap_eV": 11.58, "numerical_error_eV": 0.14, "quasiparticle_weight_at_valence_top": 0.8, "quasiparticle_weight_at_conduction_bottom": 0.88, "gap_between_the_same_states_in_r²SCAN_eV": 8.16, "gap_between_the_same_states_with_bare_exchange_eV": 20.2, "band_gap_with_spin_orbit_eV": 11.58, "least_direct_gap_with_spin_orbit_eV": 11.58}, "structure": {"cell": {"a": 4.424, "b": 16.165, "c": 5.865, "beta": 92.67}, "sites": [["Ba", "4e", 0, 0.1726, 0.25], ["Y", "4e", 0, 0.4262, 0.25], ["F", "4e", 0, 0.882, 0.25], ["F", "8f", 0.0112, 0.3162, 0.011], ["F", "8f", 0.227, 0.4655, 0.5934]], "relaxed_in": "r²SCAN", "starting_structure": "a calculated one from the Materials Project"}, "ground_state": {"method": "r²SCAN", "program": "dft", "energy_above_hull_meV_per_atom": 8, "band_gap_eV": 8.16, "magnetic_order": "none"}, "notes_on_the_results": {"notes": ["Those differ slightly, which adds to the error of any difference between the runs, and can by itself fail a check.", "Other k-points, in another valley or along a flat band, lie so near an edge in energy that whether the gap is direct is too close to tell. Taken at face value, the valence band is 0.04 eV lower at a point near k = (0, 0.67, 0) than at Γ.", "On 36 k-points, with the screening and the empty bands cut off at 100 eV, G₀W₀'s gap is an unconverged 10.94 eV. Extrapolating the mesh, from 10 and 36 points, changes that by 0.00 eV. Extrapolating the basis, by runs with harder PAW files and cutoffs of up to 260 eV on a coarser mesh, and by a remainder that is fitted to higher cutoffs in small cells, changes it by +0.64 eV. The numerical error is about ±0.14 eV, mostly from the basis.", "Leaving out phonons usually makes so wide a gap wider than the real one, but G₀W₀ itself can fall short here, and the two errors then partly cancel: against measured gaps with the phonons' narrowing removed, G₀W₀ from r²SCAN was 0.3 eV too narrow in MgO and 0.9 in LiF.", "Spin–orbit coupling changes r²SCAN's gap by under 0.02 eV.", "The remaining notes are on the crystal's structure and ground state.", "Learned potentials relaxed some other structures of this formula and put them higher, and DFT didn't calculate them, so one may still be lower."]}, "run_times": {"this_property": ["G₀W₀@r²SCAN quasiparticle energies with their ground state, 2 runs (14 atoms, 532 bands, 100 eV screening cutoff): 11 s (3 k-points) and 30 s (10 k-points) on 4 vCPUs (AMD EPYC).", "G₀W₀@r²SCAN quasiparticle energies with their ground state (14 atoms, 36 k-points, 532 bands, 100 eV screening cutoff): 27 s on 16 vCPUs (AMD EPYC).", "G₀W₀@r²SCAN quasiparticle energies with their ground state, 2 runs (14 atoms, 3 k-points): 2.5 min (568 bands, 105 eV screening cutoff) and 4.0 min (1,064 bands, 165 eV screening cutoff) on 4 vCPUs.", "G₀W₀@r²SCAN quasiparticle energies with their ground state (14 atoms, 3 k-points, 2,050 bands, 260 eV screening cutoff): 4.7 min on 16 vCPUs (AMD EPYC).", "r²SCAN single point with band energies (14 atoms, 40 k-points, bands at 12 k-points): 6 s on 4 vCPUs (AMD EPYC 9R45).", "r²SCAN+SOC single point with band energies (14 atoms, 40 k-points, with a search for the band edges over many further k-points): 14 s on 16 vCPUs (AMD EPYC).", "Together these used 1.9 vCPU-hours."]}}